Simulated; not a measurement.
{"molecule": "ZrCp(NMe2)2", "what": "How (cyclopentadienyl)bis(dimethylamido)zirconium ionises, takes up an electron and breaks into ions, in the gas", "formula": "C9H17N2Zr", "ligands": {"Cp": "cyclopentadienyl", "NMe2": "dimethylamido"}, "about": "Each species is calculated as one molecule in vacuum, in its lowest form found. Molecules are chosen to fill series, and some have never been made.", "series": ["The ions of MCp(NMe2)2, in the gas", "The ions of Zr(NMe2)2X, in the gas", "The ions of ZrCpX2, in the gas", "The ions of ZrCp(NMe2)ₙ, in the gas", "Ions by the loss of Cp from MCp(NMe2)2, in the gas", "Ions by the loss of X from Zr(NMe2)2X, in the gas", "Ions by the loss of Cp from ZrCpX2, in the gas", "Ions by the loss of Cp from ZrCp(NMe2)ₙ, in the gas", "Ions by the loss of NMe2 from MCp(NMe2)2, in the gas", "Ions by the loss of NMe2 from Zr(NMe2)2X, in the gas", "Ions by the loss of X from ZrCpX2, in the gas", "Ions by the loss of NMe2 from ZrCp(NMe2)ₙ, in the gas"], "method": {"program": "PySCF 2.15.1, with density fitting. Our own code converges most of its orbitals, by direct minimisation, moves the atoms, and does some of its sums in a faster order.", "structures": "Relaxed in ωB97X-D3(BJ) and def2-TZVP (def2-SVP on C and H past 12 atoms), with core potentials beyond Kr, and with diffuse s and p functions for an anion. Differences of its forces gave the harmonic vibrations. Hirshfeld's charges and spins rest on spherical, spin-restricted Hartree–Fock atoms in their ground configurations, with fractional fillings.", "search": "A neutral's shapes, conformers and spins were searched with the learned potential OrbMol-v2, and then with DFT. Each ion was relaxed in its likely spins, first in def2-SVP, from the neutral's structure, from forms that the potential proposed and, with up to 8 atoms, from stretched and bent ones. NMe2⁺ also started with a hydrogen moved on to the radical's N, O or S. An ion is given in the lowest form that any start reached, even if its bonds changed. Other isomers weren't searched for, and may lie lower.", "energies": "Differences of single points on those structures, with all electrons and scalar relativity (X2C), in x2c-TZVPPall with diffuse s, p and d functions (on H, x2c-TZVPall with a diffuse s). Each electronic state is the lowest found in ωB97X-D3(BJ), and the other methods start from it. Open shells are unrestricted, and so is a singlet where that was found to lower it. The main method is ωB97M-V, whose VV10 term is added after convergence, and B2GP-PLYP is a double hybrid. Each species has the spin that is lowest in ωB97M-V, unless all three other functionals put another lower. PBE0, and r²SCAN more so, tend to spread a hole or an extra electron too widely, which makes such ions too stable. An anion counts only if it holds its electron, in ωB97M-V and at its own structure, since the energy of one that doesn't depends on the basis.", "shared_terms": "Every method's value includes the same spin–orbit shift, from two-component X2C with Boettger's screening, in a split-valence basis, with 30% exact and 70% non-collinear Slater exchange, whose spin part is scaled where a transition metal's spin would otherwise change. In tests that scaling itself lowered a state by up to 0.14 eV (2% of an ionisation energy), and which states had it isn't recorded. The shift can also miss much of a degenerate level's lowering, which matters most in small radicals of heavy metals. Adiabatic values and thresholds are for 0 K, with the same unscaled zero-point energies. Vertical ones have none. An affinity is positive where the anion lies below the neutral.", "neutrals_whose_search_was_refined_in_PBE0-D3(BJ)_in_dft": ["ZrCp(NMe2)2", "Zr(NMe2)2", "Cp", "NMe2"]}, "checks_against_measurements": ["On 24 measured vertical ionisation energies of transition metals' compounds (d⁰ and d¹⁰ halides and oxides, metallocenes and two carbonyls), ωB97M-V is off by a mean of 0.22 eV (2.3%), which passes the limit of 5% that was set beforehand, as do its trends. It had no case like this one, so this counts as unchecked.", "On 23 measured adiabatic ionisation energies of transition metals' compounds (small oxides, carbonyls, Cp compounds and three monofluorides), ωB97M-V is off by a mean of 0.22 eV (2.9%), which passes the limit of 5% that was set beforehand, as do its trends. It had no case like this one, so this counts as unchecked.", "On 36 measured adiabatic electron affinities of transition metals' compounds (mostly oxides and carbonyls, with only two halides), ωB97M-V is off by a mean of 0.20 eV (9.8%), which passes the limit of 12% that was set beforehand, as do its trends. It had no case like this one, so this counts as unchecked.", "On 14 measured vertical detachment energies (two thirds of them of metal halides' closed-shell anions), ωB97M-V is off by a mean of 0.13 eV (2.7%), but that is too few to judge. It gave no value for 1 more. Its mean signed error is -2.0%, and its largest is 0.22 eV. Its differences between related molecules are 17% off, and 5 of the 5 that are clearly not zero have the right sign. The other methods' mean errors are PBE0-D3(BJ) 11.1% on 14, r²SCAN-D4 15.0% on 14, B2GP-PLYP-D3(BJ) 5.4% on 14, CCSD(T) 1.2% on 14.", "On 16 measured thresholds of dissociative ionisation (of halomethanes, three hydrides and three carbonyls), ωB97M-V is off by a mean of 0.25 eV (2.1%), which passes the limit of 3% that was set beforehand, as do its trends. It had no case like this one, so this counts as unchecked.", "Vertical affinities and the other thresholds have no check of their own."], "check_of_the_search": "120 of these molecules, of up to 25 atoms, were drawn at random and calculated again from other starts, with twice the search. Of 63 main-group ones, 59 kept their ionisation energies and adiabatic affinity within 0.05 eV (about 0.5% of an ionisation energy), and in 1 a value changed by over 0.2 eV or only one search found the ion. Of 57 with a transition metal, 54 kept their ionisation energies and adiabatic affinity within 0.05 eV (about 0.5% of an ionisation energy), and in none a value changed by over 0.2 eV or only one search found the ion.", "check_in_a_second_code": "Psi4 1.11 repeated ωB97M-V's single points for 56 small molecules drawn at random, from its own first guess and with no search for the electronic state. Of 99 adiabatic ionisation energies and affinities, 88 agree within 0.02 eV (about 0.2% of an ionisation energy, or 1% of an affinity), and 9 differ by over 0.1 eV. In 8 of those Psi4's total energies are the higher, as they would be if it stopped in a higher state. The median difference is 0.3 meV. ", "doubts": ["Some of these results are doubtful; see the notes after them."], "ionisation": {"vertical_ionisation_energy": {"eV": {"ωB97M-V": 5.4, "PBE0-D3(BJ)": 5.37, "r²SCAN-D4": 5.38, "B2GP-PLYP-D3(BJ)": 5.29}, "agreement": "They agree on its sign, and span 0.11 eV (2% of ωB97M-V's).", "of_which_eV": {"spin–orbit": 0.0}}, "adiabatic_ionisation_energy": {"eV": {"ωB97M-V": 5.26, "PBE0-D3(BJ)": 5.21, "r²SCAN-D4": 5.23, "B2GP-PLYP-D3(BJ)": 5.14}, "agreement": "They agree on its sign, and span 0.12 eV (2% of ωB97M-V's).", "of_which_eV": {"zero-point": 0.07, "spin–orbit": 0.0}}, "the_ion's_relaxation_from_the_neutral's_structure_in_ωB97M-V_eV": -0.21, "the_orbital_that_is_emptied_in_ωB97M-V": {"percent_on": {"Zr 4d": 75, "Zr 5s": 16, "C 2p": 5}, "rms_radius_Å": 1.7, "without_that_electron_it_is_a": "singlet"}}, "attachment": {"adiabatic_electron_affinity": {"eV": {"ωB97M-V": -0.01, "PBE0-D3(BJ)": 0.0, "r²SCAN-D4": 0.04, "B2GP-PLYP-D3(BJ)": 0.12}, "agreement": "They leave its sign open, as one is within 0.05 eV of zero, and span 0.13 eV.", "of_which_eV": {"zero-point": 0.11, "spin–orbit": 0.0}}, "anion's_vertical_detachment_energy": {"eV": {"ωB97M-V": 0.07, "PBE0-D3(BJ)": 0.05, "r²SCAN-D4": 0.07, "B2GP-PLYP-D3(BJ)": 0.18}, "agreement": "They leave its sign open, as one is within 0.05 eV of zero, and span 0.13 eV (186% of ωB97M-V's).", "of_which_eV": {"spin–orbit": 0.0}}, "the_extra_electron's_orbital_in_the_relaxed_anion_in_ωB97M-V": {"percent_on": {"Zr 4d": 61, "Zr 5s": 20, "C 2p": 12, "beyond the free atoms' filled and partly filled shells": 5}, "rms_radius_Å": 2.3, "without_that_electron_it_is_a": "doublet"}, "notes": ["At the neutral's structure, ZrCp(NMe2)2⁻ isn't bound in these calculations, so no vertical affinity is given.", "In ωB97M-V the anion lies above the neutral and a free electron, so it's at best metastable."]}, "breaking": {"a_threshold_is": "The least energy that an electron has to bring, for two parts at rest in their lowest forms. An ion can appear later than that, since no barrier or rate of breaking is calculated, and attachment happens only at the molecule's resonances, which aren't calculated either. A negative threshold means that the step gives out energy. To break a bond into neutrals or an ion pair, an electron usually has to excite the molecule first, which can take several eV more than the energy given. Only the breaks that are listed were calculated, and another, such as one within a ligand or the loss of H2 or HX, may need less.", "breaks": [{"parts": [{"species": "Zr(NMe2)2", "name": "bis(dimethylamido)zirconium", "spins": {"Zr(NMe2)2": "singlet", "Zr(NMe2)2⁺": "doublet", "Zr(NMe2)2⁻": "doublet"}, "in_ωB97M-V_eV": {"adiabatic ionisation energy": 5.49, "adiabatic electron affinity": 0.36}}, {"species": "Cp", "name": "cyclopentadienyl radical", "spins": {"Cp": "doublet", "Cp⁺": "triplet", "Cp⁻": "singlet"}, "in_ωB97M-V_eV": {"adiabatic ionisation energy": 8.32, "adiabatic electron affinity": 1.78}}], "thresholds": [{"bond dissociation energy at 0 K": "ZrCp(NMe2)2 → Zr(NMe2)2 + Cp", "eV": {"ωB97M-V": 4.5, "PBE0-D3(BJ)": 4.39, "r²SCAN-D4": 4.26, "B2GP-PLYP-D3(BJ)": 4.65}, "agreement": "They agree on its sign, and span 0.39 eV (9% of ωB97M-V's).", "of_which_eV": {"zero-point": -0.18, "spin–orbit": -0.01}}, {"dissociative ionisation": "e⁻ + ZrCp(NMe2)2 → Zr(NMe2)2⁺ + Cp + 2 e⁻", "eV": {"ωB97M-V": 9.98, "PBE0-D3(BJ)": 9.8, "r²SCAN-D4": 9.68, "B2GP-PLYP-D3(BJ)": 9.98}, "agreement": "They agree on its sign, and span 0.30 eV (3% of ωB97M-V's).", "of_which_eV": {"zero-point": -0.15, "spin–orbit": 0.0}, "dissociation_energy_of_ZrCp(NMe2)2⁺_into_these_in_ωB97M-V_eV": 4.72}, {"dissociative ionisation": "e⁻ + ZrCp(NMe2)2 → Zr(NMe2)2 + Cp⁺ + 2 e⁻", "eV": {"ωB97M-V": 12.82, "PBE0-D3(BJ)": 12.64, "r²SCAN-D4": 12.45, "B2GP-PLYP-D3(BJ)": 12.83}, "agreement": "They agree on its sign, and span 0.38 eV (3% of ωB97M-V's).", "of_which_eV": {"zero-point": -0.1, "spin–orbit": -0.01}, "dissociation_energy_of_ZrCp(NMe2)2⁺_into_these_in_ωB97M-V_eV": 7.55}, {"dissociative attachment": "e⁻ + ZrCp(NMe2)2 → Zr(NMe2)2⁻ + Cp", "eV": {"ωB97M-V": 4.14, "PBE0-D3(BJ)": 4.08, "r²SCAN-D4": 3.95, "B2GP-PLYP-D3(BJ)": 4.33}, "agreement": "They agree on its sign, and span 0.38 eV (9% of ωB97M-V's).", "of_which_eV": {"zero-point": -0.22, "spin–orbit": 0.0}, "dissociation_energy_of_ZrCp(NMe2)2⁻_into_these_in_ωB97M-V_eV": 4.14}, {"dissociative attachment": "e⁻ + ZrCp(NMe2)2 → Zr(NMe2)2 + Cp⁻", "eV": {"ωB97M-V": 2.72, "PBE0-D3(BJ)": 2.66, "r²SCAN-D4": 2.57, "B2GP-PLYP-D3(BJ)": 2.81}, "agreement": "They agree on its sign, and span 0.24 eV (9% of ωB97M-V's).", "of_which_eV": {"zero-point": -0.17, "spin–orbit": -0.01}, "dissociation_energy_of_ZrCp(NMe2)2⁻_into_these_in_ωB97M-V_eV": 2.71}, {"ion pair": "e⁻ + ZrCp(NMe2)2 → Zr(NMe2)2⁺ + Cp⁻ + e⁻", "eV": {"ωB97M-V": 8.2, "PBE0-D3(BJ)": 8.07, "r²SCAN-D4": 7.99, "B2GP-PLYP-D3(BJ)": 8.14}, "agreement": "They agree on its sign, and span 0.21 eV (3% of ωB97M-V's).", "of_which_eV": {"zero-point": -0.15, "spin–orbit": 0.0}}]}, {"parts": [{"species": "ZrCp(NMe2)", "name": "(cyclopentadienyl)(dimethylamido)zirconium", "spins": {"ZrCp(NMe2)": "triplet", "ZrCp(NMe2)⁺": "doublet", "ZrCp(NMe2)⁻": "quartet"}, "in_ωB97M-V_eV": {"adiabatic ionisation energy": 5.17, "adiabatic electron affinity": 0.22}}, {"species": "NMe2", "name": "dimethylaminyl radical", "spins": {"NMe2": "doublet", "NMe2⁺": "singlet", "NMe2⁻": "singlet"}, "in_ωB97M-V_eV": {"adiabatic ionisation energy, to NMe2⁺ (rearranged)": 5.76, "adiabatic electron affinity": 0.47}, "notes": ["NMe2⁺ has 1 stretched or broken C–H bond (1.97 Å) and 1 new N–H contact at a bonding distance (1.02 Å).", "In the search's def2-SVP, the lowest form with the neutral's bonds is a triplet 3.2 eV higher, which may not be a minimum."]}], "thresholds": [{"bond dissociation energy at 0 K": "ZrCp(NMe2)2 → ZrCp(NMe2) + NMe2", "eV": {"ωB97M-V": 3.88, "PBE0-D3(BJ)": 3.68, "r²SCAN-D4": 3.61, "B2GP-PLYP-D3(BJ)": 3.94}, "agreement": "They agree on its sign, and span 0.33 eV (9% of ωB97M-V's).", "of_which_eV": {"zero-point": -0.14, "spin–orbit": 0.0}}, {"dissociative ionisation": "e⁻ + ZrCp(NMe2)2 → ZrCp(NMe2)⁺ + NMe2 + 2 e⁻", "eV": {"ωB97M-V": 9.05, "PBE0-D3(BJ)": 8.88, "r²SCAN-D4": 8.82, "B2GP-PLYP-D3(BJ)": 9.11}, "agreement": "They agree on its sign, and span 0.29 eV (3% of ωB97M-V's).", "of_which_eV": {"zero-point": -0.07, "spin–orbit": 0.0}, "dissociation_energy_of_ZrCp(NMe2)2⁺_into_these_in_ωB97M-V_eV": 3.79}, {"dissociative ionisation": "e⁻ + ZrCp(NMe2)2 → ZrCp(NMe2) + NMe2⁺ (rearranged) + 2 e⁻", "eV": {"ωB97M-V": 9.63, "PBE0-D3(BJ)": 9.57, "r²SCAN-D4": 9.6, "B2GP-PLYP-D3(BJ)": 9.68}, "agreement": "They agree on its sign, and span 0.11 eV (1% of ωB97M-V's).", "of_which_eV": {"zero-point": 0.01, "spin–orbit": 0.0}, "dissociation_energy_of_ZrCp(NMe2)2⁺_into_these_in_ωB97M-V_eV": 4.37}, {"dissociative attachment": "e⁻ + ZrCp(NMe2)2 → ZrCp(NMe2)⁻ + NMe2", "eV": {"ωB97M-V": 3.66, "PBE0-D3(BJ)": 3.32, "r²SCAN-D4": 3.19, "B2GP-PLYP-D3(BJ)": 3.73}, "agreement": "They agree on its sign, and span 0.54 eV (15% of ωB97M-V's).", "of_which_eV": {"zero-point": -0.21, "spin–orbit": 0.0}, "dissociation_energy_of_ZrCp(NMe2)2⁻_into_these_in_ωB97M-V_eV": 3.65}, {"dissociative attachment": "e⁻ + ZrCp(NMe2)2 → ZrCp(NMe2) + NMe2⁻", "eV": {"ωB97M-V": 3.41, "PBE0-D3(BJ)": 3.28, "r²SCAN-D4": 3.2, "B2GP-PLYP-D3(BJ)": 3.48}, "agreement": "They agree on its sign, and span 0.28 eV (8% of ωB97M-V's).", "of_which_eV": {"zero-point": -0.21, "spin–orbit": 0.0}, "dissociation_energy_of_ZrCp(NMe2)2⁻_into_these_in_ωB97M-V_eV": 3.41}, {"ion pair": "e⁻ + ZrCp(NMe2)2 → ZrCp(NMe2)⁺ + NMe2⁻ + e⁻", "eV": {"ωB97M-V": 8.58, "PBE0-D3(BJ)": 8.48, "r²SCAN-D4": 8.42, "B2GP-PLYP-D3(BJ)": 8.64}, "agreement": "They agree on its sign, and span 0.22 eV (3% of ωB97M-V's).", "of_which_eV": {"zero-point": -0.15, "spin–orbit": 0.0}}]}], "notes": ["In ωB97M-V the lowest dissociative ionisation here is e⁻ + ZrCp(NMe2)2 → ZrCp(NMe2)⁺ + NMe2 + 2 e⁻, at 9.05 eV. It's the lowest in the other methods too.", "In ωB97M-V the lowest dissociative attachment here is e⁻ + ZrCp(NMe2)2 → Zr(NMe2)2 + Cp⁻, at 2.72 eV. It's the lowest in the other methods too."]}, "structures": [{"species": "ZrCp(NMe2)2", "spin": "doublet", "⟨S²⟩_in_ωB97M-V": 0.75, "in_ωB97X-D3(BJ)": {"parts": [{"part": "Zr", "count": 1, "Hirshfeld_charge_e": 0.43, "Hirshfeld_spin": 0.84}, {"part": "Cp", "count": 1, "distances_Å": {"Zr–C": [2.48, 2.494, 2.512, 2.515, 2.54]}, "Hirshfeld_charge_e": -0.08, "Hirshfeld_spin": 0.11}, {"part": "NMe2", "count": 1, "distances_Å": {"Zr–N": 2.066}, "Hirshfeld_charge_e": -0.19, "Hirshfeld_spin": 0.01}, {"part": "NMe2", "count": 1, "distances_Å": {"Zr–N": 2.043}, "Hirshfeld_charge_e": -0.16, "Hirshfeld_spin": 0.04}], "angles_degrees": {"Cp–Zr–N": [120, 121], "N–Zr–N": [117]}, "zero_point_energy_eV": 6.756, "atoms_Å": "Zr 0.000 0.000 0.000; C -2.431 -0.675 -0.290; C -2.417 0.554 0.423; C -1.812 0.313 1.685; C -1.420 -1.051 1.740; C -1.814 -1.660 0.514; H -2.830 -0.822 -1.294; H -2.837 1.499 0.079; H -1.647 1.057 2.465; H -0.949 -1.556 2.584; H -1.649 -2.703 0.239; C 0.224 -2.070 -2.436; N 0.835 -1.153 -1.498; C 2.281 -1.147 -1.633; H 0.453 -1.796 -3.486; H 0.580 -3.110 -2.287; H -0.871 -2.071 -2.327; H 2.607 -0.786 -2.630; H 2.748 -0.496 -0.873; H 2.708 -2.160 -1.493; C 1.581 1.763 2.301; N 1.240 1.292 0.983; C 1.904 2.015 -0.086; H 1.326 2.833 2.440; H 2.664 1.655 2.511; H 1.036 1.182 3.061; H 1.545 1.662 -1.081; H 3.004 1.875 -0.086; H 1.698 3.103 -0.060"}}, {"species": "ZrCp(NMe2)2⁺", "spin": "singlet", "spins_relaxed": ["singlet", "triplet"], "starts_relaxed": {"by the learned potential": 34, "by DFT": 3}, "in_ωB97X-D3(BJ)": {"parts": [{"part": "Zr", "count": 1, "Hirshfeld_charge_e": 0.77}, {"part": "Cp", "count": 1, "distances_Å": {"Zr–C": [2.449, 2.453, 2.464, 2.487, 2.511]}, "Hirshfeld_charge_e": 0.17}, {"part": "NMe2", "count": 1, "distances_Å": {"Zr–N": 2.008}, "Hirshfeld_charge_e": -0.01}, {"part": "NMe2", "count": 1, "distances_Å": {"Zr–N": 1.973}, "Hirshfeld_charge_e": 0.07}], "angles_degrees": {"Cp–Zr–N": [110, 120], "N–Zr–N": [111]}, "zero_point_energy_eV": 6.831, "atoms_Å": "Zr 0.000 0.000 0.000; C -2.231 -1.041 0.094; C -2.357 0.213 0.765; C -1.580 0.159 1.946; C -0.931 -1.103 1.983; C -1.355 -1.855 0.848; H -2.739 -1.325 -0.829; H -2.988 1.048 0.448; H -1.476 0.958 2.680; H -0.258 -1.459 2.764; H -1.053 -2.874 0.607; C 0.330 -2.158 -2.134; N 1.004 -1.231 -1.227; C 2.448 -1.455 -1.216; H 0.709 -2.038 -3.164; H 0.495 -3.206 -1.830; H -0.755 -1.973 -2.160; H 2.885 -1.262 -2.211; H 2.944 -0.803 -0.483; H 2.676 -2.500 -0.942; C 1.581 1.281 2.566; N 1.242 0.965 1.192; C 2.044 1.683 0.204; H 1.433 2.355 2.776; H 2.635 1.034 2.775; H 0.951 0.701 3.252; H 1.711 1.444 -0.840; H 3.112 1.408 0.232; H 1.949 2.776 0.315"}}, {"species": "ZrCp(NMe2)2⁻", "spin": "singlet", "spins_relaxed": ["singlet", "triplet"], "electronic_energies_of_other_low_spins_over_this_one_eV": {"triplet": {"ωB97M-V": 0.13, "PBE0-D3(BJ)": 0.01, "r²SCAN-D4": 0.01, "B2GP-PLYP-D3(BJ)": 0.27}}, "starts_relaxed": {"by the learned potential": 60, "by DFT": 4}, "in_ωB97X-D3(BJ)": {"parts": [{"part": "Zr", "count": 1, "Hirshfeld_charge_e": 0.24}, {"part": "Cp", "count": 1, "distances_Å": {"Zr–C": [2.365, 2.443, 2.446, 2.594, 2.598]}, "Hirshfeld_charge_e": -0.51}, {"part": "NMe2", "count": 1, "distances_Å": {"Zr–N": 2.103}, "Hirshfeld_charge_e": -0.35}, {"part": "NMe2", "count": 1, "distances_Å": {"Zr–N": 2.117}, "Hirshfeld_charge_e": -0.39}], "angles_degrees": {"Cp–Zr–N": [113, 131], "N–Zr–N": [116]}, "zero_point_energy_eV": 6.65, "atoms_Å": "Zr 0.000 0.000 0.000; C -2.464 -0.640 -0.519; C -2.353 0.664 0.049; C -1.856 0.474 1.387; C -1.593 -0.928 1.603; C -2.008 -1.590 0.407; H -2.768 -0.850 -1.546; H -2.733 1.586 -0.388; H -1.668 1.275 2.106; H -1.332 -1.413 2.542; H -1.902 -2.660 0.216; C 0.067 -2.174 -2.490; N 0.633 -1.188 -1.616; C 2.005 -0.901 -1.970; H 0.057 -1.843 -3.555; H 0.632 -3.135 -2.465; H -0.973 -2.398 -2.206; H 2.105 -0.486 -3.000; H 2.444 -0.161 -1.277; H 2.653 -1.805 -1.917; C 1.491 1.736 2.037; N 1.351 1.506 0.621; C 2.120 2.437 -0.157; H 1.143 2.753 2.341; H 2.544 1.640 2.386; H 0.902 0.996 2.607; H 1.970 2.259 -1.236; H 3.215 2.364 0.048; H 1.832 3.496 0.037"}}], "notes_on_the_results": {"doubts": ["The triplet of ZrCp(NMe2)2⁻ lies too close to its singlet to be sure of its spin.", "The methods disagree on the spin of Zr(NMe2)2: the triplet is lower in r²SCAN-D4, by up to 0.03 eV. The relaxed Zr(NMe2)2 is taken as the singlet in every method.", "In ωB97M-V, Zr(NMe2)2 is a mixture of spins (⟨S²⟩ is 0.52, against 0.00 for a pure singlet), and no energy is corrected for that.", "In the reference determinant of B2GP-PLYP-D3(BJ), Zr(NMe2)2⁻ is a mixture of spins (⟨S²⟩ is 0.98, against 0.75 for a pure doublet), which makes B2GP-PLYP-D3(BJ) less sure.", "The methods disagree on the spin of ZrCp(NMe2)⁻: the doublet is lower in ωB97M-V, by up to 0.14 eV. The relaxed ZrCp(NMe2)⁻ is taken as the quartet in every method.", "ZrCp(NMe2)2⁻ holds its electron so weakly that more diffuse functions might bind it markedly more."]}, "run_times": ["ωB97X-D3(BJ) relaxations of a neutral species, with its vibrations, and its single points in four functionals and with spin–orbit coupling, and its ions at that structure, its Hartree–Fock orbitals and its dipole in small fields, in PySCF (29 atoms): 4,393 s on 16 vCPUs (AMD EPYC).", "search over the ions' shapes, conformers and spins, with the learned potential OrbMol-v2, 5 runs (9 to 29 atoms): 28 to 510 s each on 4 vCPUs (AMD EPYC, Intel Xeon).", "ωB97X-D3(BJ) relaxations of a cation, with its vibrations, and its single points in four functionals and with spin–orbit coupling, in PySCF (29 atoms): 2,682 s on 16 vCPUs (AMD EPYC).", "ωB97X-D3(BJ) relaxations of an anion, with its vibrations, and its single points in four functionals and with spin–orbit coupling, in PySCF (29 atoms): 3,445 s on 16 vCPUs (AMD EPYC).", "ωB97X-D3(BJ) relaxations of a neutral species, with its vibrations, and its single points in four functionals and with spin–orbit coupling, and its ions at that structure, its Hartree–Fock orbitals and its dipole in small fields, in PySCF, 2 runs (19 to 20 atoms): 1,417 to 3,696 s each on 8 vCPUs (AMD EPYC, Intel Xeon).", "ωB97X-D3(BJ) relaxations of a cation, with its vibrations, and its single points in four functionals and with spin–orbit coupling, in PySCF, 2 runs (19 to 20 atoms): 1,030 to 1,884 s each on 8 vCPUs (AMD EPYC, Intel Xeon).", "ωB97X-D3(BJ) relaxations of an anion, with its vibrations, and its single points in four functionals and with spin–orbit coupling, in PySCF, 2 runs (19 to 20 atoms): 1,760 to 3,177 s each on 8 vCPUs (AMD EPYC, Intel Xeon).", "ωB97X-D3(BJ) relaxations of a neutral species, with its vibrations, and its single points in four functionals and with spin–orbit coupling, and its ions at that structure, its Hartree–Fock orbitals and its dipole in small fields, in PySCF, 2 runs (9 to 10 atoms): 333 to 519 s each on 4 vCPUs (AMD EPYC).", "ωB97X-D3(BJ) relaxations of a cation, with its vibrations, and its single points in four functionals and with spin–orbit coupling, in PySCF, 2 runs (9 to 10 atoms): 185 to 537 s each on 4 vCPUs (AMD EPYC, Intel Xeon).", "ωB97X-D3(BJ) relaxations of an anion, with its vibrations, and its single points in four functionals and with spin–orbit coupling, in PySCF, 2 runs (9 to 10 atoms): 236 to 441 s each on 4 vCPUs (AMD EPYC).", "search over shapes, conformers and spins, with the learned potential OrbMol-v2 (20 atoms): 199 s on 4 vCPUs (AMD EPYC)."]}